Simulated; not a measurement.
{"title": "Electromigration: the electrons' wind on dissolved Mn as it jumps into a vacancy of Ru", "method": "Plane-wave PAW DFT, at 570 eV with a Fermi–Dirac smearing of 0.1 eV and no spin–orbit coupling, in a cell of 72 sites at the cold lattice. r²SCAN relaxed this named jump's ends, from shaken starts, and its path, by a nudged elastic band of five images, and searched its start and top for lower electronic states. Other routes through the crystal weren't searched here. On a spline through that band, and with no further relaxation, 15 images (half of them by symmetry) gave self-consistent Hamiltonians on 6×6×6 k-points, which the program projected on s, p and d orbitals on 2×2×2. The highest energy is that of a parabola through the top three. The wind is from our own script, and not from that program. It sets each Hamiltonian into the infinite crystal, solves for the scattered waves at the Fermi level (broadened by 0.06 eV) to all orders, fills them as a current would with one relaxation time for all, in both spins, and sums their work on the atom and its yielding neighbours. Between images it interpolates the Hamiltonians by a cubic, and takes more points of that wherever the force peaks. PBEsol and RPBE take the same path, scaled to each one's own volume of the crystal, and start from the same spin state. This is a jump in the bulk, whereas atoms in a thin line mostly move along its boundaries and faces.", "our tests": "From cells of 64 sites to ones of 108 or 125, r²SCAN's K changed by 1 to 11% for the own atoms of Al, Cu and Mo, by 9 µΩ·cm (over half of a value near zero) for Rh's, and by 40% for Ni in NiAl. From about 100 sites to twice as many, it changed by 7% for that jump and by 4% for one of Al in CuAl2. Twice as many images changed it by 2% or less for Mn in Cu and Nb in Al3Nb, by 3 and 12 µΩ·cm (17% and nearly all, of values near zero) for Ir in IrAl and Rh in RhSi, and by 6 to 48% for Co in Cu, Rh, Ir, W and Co2Si, whose electronic state seems to switch on the way. A band of 11 images changed it by at most 5% in five crooked jumps, and twice the broadening raised Mo's by 11%. On unrelaxed jumps in PBEsol, a rough second route through the program's own linear response gave the force at the top within about 15% in Cu and Al and 35% in Mo. The single relaxation time is untested, and matters most where electrons and holes nearly cancel.", "lab check": "This method missed its lab check. Against 14 firmly measured effective charges times resistivities, nearly all in noble or simple metals, the main method had the wrong sign in 1 (sodium, whose cold cell distorted), and erred by a factor of 1.7 on average, with a wrong sign counted as tenfold. Against 14 less certain ones it had the wrong sign in 4, and the factor was 3.3. In transition metals its sign was wrong in 3 of 4. Most measurements include the direct force, and laboratories differ severalfold. We found none for Ru, Mo, Rh, Ir, W or a compound.", "host": {"formula": "Ru", "structure": "hcp", "space group": "P6_3/mmc (194)", "a, b and c in r²SCAN, Å": [2.705, 2.705, 4.264]}, "jump": {"sites": "from the Ru site to another", "length, Å": 2.64, "in units of a, b and c": [0.33, 0.67, 0.5], "its path, in r²SCAN": "With its copies this jump leads through the whole crystal."}, "result": {"about": "K is the current's work over the whole jump, divided by the jump's length, the charge e and the current density. It's negative where the atom is pushed along the electrons' flow, towards the anode, and K over the metal's resistivity is the wind's part of this jump's effective charge Z*. The field's direct force isn't in it. An element's measured Z* combines all the jumps that carry it through the crystal, and a solute's also has the flow of vacancies around it.", "the wind's coefficient K, in µΩ·cm, for a current along the jump": {"r²SCAN": 50, "PBEsol": 43, "RPBE": 48}, "K with the Fermi level 0.05 eV lower and higher, in r²SCAN": [50, 50], "direction": "As calculated, with the current along the jump, the wind pushes it against the electrons' flow in each method, and their range is 15% of their mean. K's real sign may be the opposite, since this method often had the wrong sign against the few, uncertain measurements in transition metals.", "K for other currents, over the jump's length in their direction, in r²SCAN": {"along c": 44, "across c": 61}, "the size of its mean force at 10 MA/cm², in r²SCAN, eV/µm": 0.05, "the highest energy over the start, with no current, eV": {"r²SCAN": 1.16, "PBEsol": 1.46, "RPBE": 1.18}, "rates": {"about": "The common logarithm of (kT/h) exp(−E/kT), per second, for this jump once the vacancy is there, with the highest energy as E. The prefactor is assumed, so it may be a power of ten or two off. In our tests, larger cells changed such barriers by up to 7%, or by up to about 2.5 powers of ten at 105 °C.", "105 °C": {"r²SCAN": -2.6, "PBEsol": -6.6, "RPBE": -2.8}, "400 °C": {"r²SCAN": 4.5, "PBEsol": 2.2, "RPBE": 4.3}}}, "along the path, in r²SCAN": {"the atom's progress along the jump at each image, Å": [0.05, 0.22, 0.39, 0.57, 0.76, 0.95, 1.13, 1.32, 1.51, 1.7, 1.88, 2.07, 2.25, 2.42, 2.59], "energy at each image, eV": [0.0, 0.07, 0.25, 0.49, 0.75, 0.97, 1.11, 1.16, 1.11, 0.97, 0.75, 0.49, 0.25, 0.07, 0.0], "K in each stretch between images, µΩ·cm": [60, 62, 63, 62, 58, 41, 21, 21, 41, 58, 62, 62, 63, 60], "its nearest atoms in r²SCAN, Å": {"at the start": ["2 Ru at 2.62", "2 Ru at 2.66", "1 Ru at 2.67", "2 Ru at 2.69", "2 Ru at 2.70", "2 Ru at 2.72"], "at the top": ["4 Ru at 2.44"]}, "its moment at each image, μB": [3.3, 3.3, 3.4, 3.5, 3.5, 3.6, 3.6, 3.6, 3.6, 3.6, 3.5, 3.5, 3.4, 3.3, 3.3], "the whole defect's resistivity, µΩ·cm per at.%": {"by our script, with Ziman's formula, along the jump": {"at the start": 8.69, "at the middle image": 10.7}, "at the start, as a mean over directions": {"by that formula": 9.5, "by the program's own solver, in r²SCAN": 9.17}}}, "series": ["The electrons' wind on dissolved Mn in conductors for wiring", "The electrons' wind on atoms that jump 2.64 Å into a vacancy of Ru"], "structures, in r²SCAN": {"crystal": {"primitive vectors, Å": [[2.7045, 0.0, 0.0], [-1.3523, 2.3422, 0.0], [0.0, 0.0, 4.2635]], "atoms, Å": ["Ru 0 1.5615 1.0659", "Ru 1.3523 0.7807 3.1976"], "supercell, in primitive vectors": [[2, 4, 0], [-4, -2, 0], [0, 0, 3]]}, "the jump's two sites, Å": [[0.0, 1.5615, 1.0659], [0.0, 3.1229, 3.1976]], "the atom and its nearest at the start, from its first site": ["Mn 0 0.024 0.046", "Ru -1.348 -0.773 2.152", "Ru 1.347 -0.773 2.152", "Ru 1.322 2.334 0.005", "Ru -1.322 2.334 0.005", "Ru 0 1.552 -2.144", "Ru -1.347 -0.778 -2.141", "Ru 1.347 -0.778 -2.141", "Ru -2.695 0.011 0.014", "Ru 2.695 0.011 0.015", "Ru 1.348 -2.342 -0.001", "Ru -1.348 -2.342 -0.001", "Ru 2.689 1.563 2.131", "Ru -2.689 1.563 2.131", "Ru 0 -3.117 2.132", "Ru 2.696 1.56 -2.114", "Ru -2.696 1.561 -2.114", "Ru 0 -3.121 -2.122", "Ru 0 0.033 4.262", "Ru 0 -0.001 -4.257"], "the atom and its nearest at the top, from its first site": ["Mn 0 0.781 1.066", "Ru 1.403 2.423 -0.078", "Ru -1.403 -0.861 2.209", "Ru 1.403 -0.861 2.209", "Ru -1.403 2.423 -0.078", "Ru 2.663 1.543 2.126", "Ru -2.663 0.019 0.006", "Ru -2.663 1.543 2.126", "Ru 2.663 0.019 0.006", "Ru 0 0.013 4.256", "Ru 0 1.549 -2.124", "Ru 1.346 -2.328 0", "Ru -1.346 -2.328 0", "Ru -1.346 3.89 2.131", "Ru 1.346 3.89 2.131", "Ru 1.319 -0.755 -2.126", "Ru 1.319 2.317 4.257", "Ru -1.319 -0.755 -2.126", "Ru -1.319 2.317 4.257", "Ru 0 4.686 0.005", "Ru 0 -3.125 2.127"]}, "run_times": ["r²SCAN relaxation of the perfect crystal (2 atoms): 9 s on 8 vCPUs (AMD EPYC).", "r²SCAN relaxations and nudged elastic band in the DFT code (71 atoms): 4,325 s on 16 vCPUs (AMD EPYC).", "r²SCAN single points along a jump, with their models in local orbitals, in the DFT code, in which at least one calculation stopped for want of memory (72 atoms): 232 s on 16 vCPUs (Intel Xeon).", "r²SCAN single points along a jump, with their models in local orbitals, in the DFT code (71 atoms): 3,414 s on 32 vCPUs (AMD EPYC).", "PBEsol stresses of the perfect crystal, for its volume, in the DFT code (2 atoms): 14 s on 8 vCPUs (AMD EPYC).", "PBEsol single points along a jump, with their models in local orbitals, in the DFT code, in which at least one calculation stopped for want of memory (72 atoms): 319 s on 16 vCPUs (AMD EPYC).", "PBEsol single points along a jump, with their models in local orbitals, in the DFT code (71 atoms): 5,463 s on 32 vCPUs (AMD EPYC 9755).", "RPBE stresses of the perfect crystal, for its volume, in the DFT code (2 atoms): 15 s on 8 vCPUs (AMD EPYC).", "RPBE single points along a jump, with their models in local orbitals, in the DFT code, in which at least one calculation stopped for want of memory (72 atoms): 295 s on 16 vCPUs (AMD EPYC).", "RPBE single points along a jump, with their models in local orbitals, in the DFT code (71 atoms): 9,664 s on 32 vCPUs (Intel Xeon).", "r²SCAN residual resistivity in the DFT code, in which at least one calculation stopped for want of memory: 127 s on 16 vCPUs (AMD EPYC).", "r²SCAN residual resistivity in the DFT code (71 atoms): 45 s on one H200."]}